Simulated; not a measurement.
{"material": "amorphous Ti₀.₇Al₀.₃O₁.₈₅ on GaN", "family": "amorphous insulators on GaN and silicon carbide", "design": {"channel": "GaN", "host": "Ti", "guest": "Al", "share": 0.3, "nitrogen": 0}, "what": "one periodic stack of amorphous Ti₀.₇Al₀.₃O₁.₈₅ and GaN(0001), with two interfaces", "formula": "Al12Ga120Ti28H18N120O83", "method": "Quenched from the melt with the learned potential PET-MAD, and partly relaxed in r²SCAN with the channel's inner planes held. The barriers use this stack's line-up, HSE06 edges for the channel, and dielectric-dependent PBE0 edges for the vibrating glass. The channel is two mirrored halves, whose backs are capped with hydrogen and face each other across a gap.", "check_against_measurements": {"summary": "Barriers for holes were compared with 18 photoemission values from three groups, mostly of simple oxides on GaN. A change of insulator within one group's values was 0.63 eV off, against 1.03 eV for predicting no change, but among the metal oxides alone it was hardly better than predicting no change. Barriers for electrons failed the same check (1.6 eV off, no better than no change), and oxynitrides, the interface's own dipole and the other properties are unchecked.", "properties": {"barrier for holes": {"bar": "missed, with an error in a change of 0.63 eV, where 0.5 was allowed and predicting no change gives 1.03", "least_change_taken_as_resolved": "0.65 eV"}}, "failed": {"barrier for electrons": "an error in a change of 1.63 eV, against a bar of 0.50 and 1.60 for predicting no change"}}, "known_limit": "Against 12 measured cases on GaN and SiC, ten of this method's conduction edges were within about 0.8 eV, as often high as low. MgO's was about 3 eV too low, and that of an oxide of Al and Ti 1.5 eV too high. So a change in the barrier for electrons between insulators was no better than predicting none.", "caveats": ["By our own rule, a cell is partly crystallised if its cations' strongest Bragg peak is over half a perfect crystal's. Glassy ones have 0.15 to 0.4 of it, and some lie between.", "The hybrid's gaps of these glasses can miss those of real films by about 2 eV either way. Silica's is 9.9 eV against a measured 8.9 (Afanas'ev and Stesmans, 2000), and MgO's barriers on GaN are 2.3 eV for holes and 0.1 for electrons, against a measured 1.2 and 2.8 (Supardan and colleagues, 2019)."], "why_null": "On GaN, this method put the conduction edge about 3 eV too low for MgO, and 1.5 eV too high for an oxide of Al and Ti, so it gives no barrier for electrons for insulators like those.", "against_photoemission": "This very pair wasn't compared. In the check's TiO₂ on GaN, the insulator's conduction edge over the channel's valence edge is 0.53 eV above one group's measured value, and the barrier for holes is 0.34 eV above one group's measured value. This design may miss by another amount.", "quench_ps": 13.8, "partly_crystallised": false, "strongest_bragg_peak_of_the_cations": 0.377, "barriers_ev": {"electrons": null, "holes": 1.189}, "r2scan_gap_at_one_k_point_ev": 1.998, "largest_force_left_ev_angstrom": 0.055, "structure_from_learned_potential": {"lattice_angstrom": [[9.567, 5.524, 0.0], [-9.567, 5.524, 0.0], [0.0, 0.0, 46.192]], "sites_fractional": [["Ga", 0.0004, 0.4966, 0.6092], ["Ga", 0.1658, 0.8318, 0.6067], ["Ga", 0.9985, 0.9988, 0.6065], ["Ga", 0.1641, 0.3292, 0.6086], ["Ga", 0.3348, 0.6665, 0.6069], ["Ga", 0.3331, 0.1655, 0.6056], ["Ga", 0.5023, 0.501, 0.611], ["Ga", 0.6666, 0.8369, 0.6061], ["Ga", 0.4973, 0.9984, 0.6059], ["Ga", 0.6638, 0.3307, 0.607], ["Ga", 0.8297, 0.6649, 0.6094], ["Ga", 0.836, 0.1675, 0.6072], ["N", 0.1661, 0.6644, 0.5943], ["N", 0.3308, 0.9985, 0.5923], ["N", 0.1653, 0.1645, 0.5931], ["N", 0.334, 0.4969, 0.5953], ["N", 0.4994, 0.8329, 0.592], ["N", 0.4986, 0.3361, 0.5933], ["N", 0.6647, 0.6667, 0.5947], ["N", 0.834, 0.0008, 0.5926], ["N", 0.6676, 0.1651, 0.5938], ["N", 0.8336, 0.4997, 0.5952], ["N", 0.9966, 0.8296, 0.5936], ["N", 0.001, 0.333, 0.5932], ["Ga", 0.1665, 0.666, 0.5517], ["Ga", 0.3328, 0.9998, 0.5506], ["Ga", 0.1663, 0.1666, 0.5511], ["Ga", 0.3339, 0.499, 0.5523], ["Ga", 0.4999, 0.8332, 0.5506], ["Ga", 0.4998, 0.3346, 0.5514], ["Ga", 0.6661, 0.666, 0.5519], ["Ga", 0.8336, 0.0004, 0.5509], ["Ga", 0.6671, 0.1665, 0.5513], ["Ga", 0.834, 0.5004, 0.5522], ["Ga", 0.9992, 0.8326, 0.5515], ["Ga", 0.0005, 0.3335, 0.5514], ["N", 0.0, 0.5, 0.5373], ["N", 0.1667, 0.8333, 0.5373], ["N", 0.0, 0.0, 0.5373], ["N", 0.1667, 0.3333, 0.5373], ["N", 0.3333, 0.6667, 0.5373], ["N", 0.3333, 0.1667, 0.5373], ["N", 0.5, 0.5, 0.5373], ["N", 0.6667, 0.8333, 0.5373], ["N", 0.5, 0.0, 0.5373], ["N", 0.6667, 0.3333, 0.5373], ["N", 0.8333, 0.6667, 0.5373], ["N", 0.8333, 0.1667, 0.5373], ["Ga", 0.0, 0.5, 0.495], ["Ga", 0.1667, 0.8333, 0.495], ["Ga", 0.0, 0.0, 0.495], ["Ga", 0.1667, 0.3333, 0.495], ["Ga", 0.3333, 0.6667, 0.495], ["Ga", 0.3333, 0.1667, 0.495], ["Ga", 0.5, 0.5, 0.495], ["Ga", 0.6667, 0.8333, 0.495], ["Ga", 0.5, 0.0, 0.495], ["Ga", 0.6667, 0.3333, 0.495], ["Ga", 0.8333, 0.6667, 0.495], ["Ga", 0.8333, 0.1667, 0.495], ["N", 0.1667, 0.6667, 0.4811], ["N", 0.3333, 1.0, 0.4811], ["N", 0.1667, 0.1667, 0.4811], ["N", 0.3333, 0.5, 0.4811], ["N", 0.5, 0.8333, 0.4811], ["N", 0.5, 0.3333, 0.4811], ["N", 0.6667, 0.6667, 0.4811], ["N", 0.8333, 1.0, 0.4811], ["N", 0.6667, 0.1667, 0.4811], ["N", 0.8333, 0.5, 0.4811], ["N", 0.0, 0.8333, 0.4811], ["N", 1.0, 0.3333, 0.4811], ["Ga", 0.1667, 0.6667, 0.4387], ["Ga", 0.3333, 1.0, 0.4387], ["Ga", 0.1667, 0.1667, 0.4387], ["Ga", 0.3333, 0.5, 0.4387], ["Ga", 0.5, 0.8333, 0.4387], ["Ga", 0.5, 0.3333, 0.4387], ["Ga", 0.6667, 0.6667, 0.4387], ["Ga", 0.8333, 1.0, 0.4387], ["Ga", 0.6667, 0.1667, 0.4387], ["Ga", 0.8333, 0.5, 0.4387], ["Ga", 0.0, 0.8333, 0.4387], ["Ga", 1.0, 0.3333, 0.4387], ["N", 0.0, 0.5, 0.4249], ["N", 0.1667, 0.8333, 0.4249], ["N", 0.0, 0.0, 0.4249], ["N", 0.1667, 0.3333, 0.4249], ["N", 0.3333, 0.6667, 0.4249], ["N", 0.3333, 0.1667, 0.4249], ["N", 0.5, 0.5, 0.4249], ["N", 0.6667, 0.8333, 0.4249], ["N", 0.5, 0.0, 0.4249], ["N", 0.6667, 0.3333, 0.4249], ["N", 0.8333, 0.6667, 0.4249], ["N", 0.8333, 0.1667, 0.4249], ["Ga", 0.0, 0.5, 0.3825], ["Ga", 0.1667, 0.8333, 0.3825], ["Ga", 0.0, 0.0, 0.3825], ["Ga", 0.1667, 0.3333, 0.3825], ["Ga", 0.3333, 0.6667, 0.3825], ["Ga", 0.3333, 0.1667, 0.3825], ["Ga", 0.5, 0.5, 0.3825], ["Ga", 0.6667, 0.8333, 0.3825], ["Ga", 0.5, 0.0, 0.3825], ["Ga", 0.6667, 0.3333, 0.3825], ["Ga", 0.8333, 0.6667, 0.3825], ["Ga", 0.8333, 0.1667, 0.3825], ["N", 0.1667, 0.6667, 0.3687], ["N", 0.3333, 1.0, 0.3687], ["N", 0.1667, 0.1667, 0.3687], ["N", 0.3333, 0.5, 0.3687], ["N", 0.5, 0.8333, 0.3687], ["N", 0.5, 0.3333, 0.3687], ["N", 0.6667, 0.6667, 0.3687], ["N", 0.8333, 1.0, 0.3687], ["N", 0.6667, 0.1667, 0.3687], ["N", 0.8333, 0.5, 0.3687], ["N", 0.0, 0.8333, 0.3687], ["N", 1.0, 0.3333, 0.3687], ["H", 0.3333, 1.0, 0.3466], ["H", 0.1667, 0.1667, 0.3466], ["H", 0.3333, 0.5, 0.3466], ["H", 0.5, 0.8333, 0.3466], ["H", 0.6667, 0.6667, 0.3466], ["H", 0.6667, 0.1667, 0.3466], ["H", 0.8333, 0.5, 0.3466], ["H", 0.0, 0.8333, 0.3466], ["H", 1.0, 0.3333, 0.3466], ["Ga", 0.9981, 0.4971, 0.0035], ["Ga", 0.1698, 0.8406, 0.0019], ["Ga", 0.9968, 0.999, 0.9973], ["Ga", 0.1639, 0.3314, 0.9978], ["Ga", 0.3275, 0.6657, 0.9982], ["Ga", 0.3336, 0.1679, 0.0016], ["Ga", 0.4943, 0.5001, 0.0003], ["Ga", 0.664, 0.83, 0.996], ["Ga", 0.5001, 0.0024, 0.001], ["Ga", 0.6662, 0.3361, 0.0016], ["Ga", 0.8339, 0.67, 0.0019], ["Ga", 0.8293, 0.1612, 0.9997], ["N", 0.1638, 0.6695, 0.0142], ["N", 0.3357, 0.0038, 0.0158], ["N", 0.1631, 0.1632, 0.0127], ["N", 0.328, 0.4993, 0.0134], ["N", 0.4991, 0.8322, 0.0119], ["N", 0.4997, 0.3364, 0.0146], ["N", 0.6639, 0.6659, 0.0132], ["N", 0.8301, 0.9938, 0.0131], ["N", 0.6676, 0.17, 0.0138], ["N", 0.8322, 0.5016, 0.015], ["N", 0.9998, 0.8372, 0.014], ["N", 0.9961, 0.328, 0.014], ["Ga", 0.1674, 0.6677, 0.0564], ["Ga", 0.334, 0.0008, 0.0571], ["Ga", 0.1654, 0.1658, 0.0554], ["Ga", 0.3321, 0.4997, 0.0556], ["Ga", 0.5005, 0.8327, 0.055], ["Ga", 0.5, 0.334, 0.0566], ["Ga", 0.6659, 0.6671, 0.0557], ["Ga", 0.8329, 0.9982, 0.0553], ["Ga", 0.6673, 0.1671, 0.0562], ["Ga", 0.833, 0.5003, 0.057], ["Ga", 0.0003, 0.835, 0.0562], ["Ga", 0.9997, 0.3315, 0.0562], ["N", 0.0, 0.5, 0.0701], ["N", 0.1667, 0.8333, 0.0701], ["N", 0.0, 0.0, 0.0701], ["N", 0.1667, 0.3333, 0.0701], ["N", 0.3333, 0.6667, 0.0701], ["N", 0.3333, 0.1667, 0.0701], ["N", 0.5, 0.5, 0.0701], ["N", 0.6667, 0.8333, 0.0701], ["N", 0.5, 0.0, 0.0701], ["N", 0.6667, 0.3333, 0.0701], ["N", 0.8333, 0.6667, 0.0701], ["N", 0.8333, 0.1667, 0.0701], ["Ga", 0.0, 0.5, 0.1125], ["Ga", 0.1667, 0.8333, 0.1125], ["Ga", 0.0, 0.0, 0.1125], ["Ga", 0.1667, 0.3333, 0.1125], ["Ga", 0.3333, 0.6667, 0.1125], ["Ga", 0.3333, 0.1667, 0.1125], ["Ga", 0.5, 0.5, 0.1125], ["Ga", 0.6667, 0.8333, 0.1125], ["Ga", 0.5, 0.0, 0.1125], ["Ga", 0.6667, 0.3333, 0.1125], ["Ga", 0.8333, 0.6667, 0.1125], ["Ga", 0.8333, 0.1667, 0.1125], ["N", 0.1667, 0.6667, 0.1263], ["N", 0.3333, 1.0, 0.1263], ["N", 0.1667, 0.1667, 0.1263], ["N", 0.3333, 0.5, 0.1263], ["N", 0.5, 0.8333, 0.1263], ["N", 0.5, 0.3333, 0.1263], ["N", 0.6667, 0.6667, 0.1263], ["N", 0.8333, 1.0, 0.1263], ["N", 0.6667, 0.1667, 0.1263], ["N", 0.8333, 0.5, 0.1263], ["N", 0.0, 0.8333, 0.1263], ["N", 1.0, 0.3333, 0.1263], ["Ga", 0.1667, 0.6667, 0.1687], ["Ga", 0.3333, 1.0, 0.1687], ["Ga", 0.1667, 0.1667, 0.1687], ["Ga", 0.3333, 0.5, 0.1687], ["Ga", 0.5, 0.8333, 0.1687], ["Ga", 0.5, 0.3333, 0.1687], ["Ga", 0.6667, 0.6667, 0.1687], ["Ga", 0.8333, 1.0, 0.1687], ["Ga", 0.6667, 0.1667, 0.1687], ["Ga", 0.8333, 0.5, 0.1687], ["Ga", 0.0, 0.8333, 0.1687], ["Ga", 1.0, 0.3333, 0.1687], ["N", 0.0, 0.5, 0.1825], ["N", 0.1667, 0.8333, 0.1825], ["N", 0.0, 0.0, 0.1825], ["N", 0.1667, 0.3333, 0.1825], ["N", 0.3333, 0.6667, 0.1825], ["N", 0.3333, 0.1667, 0.1825], ["N", 0.5, 0.5, 0.1825], ["N", 0.6667, 0.8333, 0.1825], ["N", 0.5, 0.0, 0.1825], ["N", 0.6667, 0.3333, 0.1825], ["N", 0.8333, 0.6667, 0.1825], ["N", 0.8333, 0.1667, 0.1825], ["Ga", 0.0, 0.5, 0.2249], ["Ga", 0.1667, 0.8333, 0.2249], ["Ga", 0.0, 0.0, 0.2249], ["Ga", 0.1667, 0.3333, 0.2249], ["Ga", 0.3333, 0.6667, 0.2249], ["Ga", 0.3333, 0.1667, 0.2249], ["Ga", 0.5, 0.5, 0.2249], ["Ga", 0.6667, 0.8333, 0.2249], ["Ga", 0.5, 0.0, 0.2249], ["Ga", 0.6667, 0.3333, 0.2249], ["Ga", 0.8333, 0.6667, 0.2249], ["Ga", 0.8333, 0.1667, 0.2249], ["N", 0.1667, 0.6667, 0.2388], ["N", 0.3333, 1.0, 0.2388], ["N", 0.1667, 0.1667, 0.2388], ["N", 0.3333, 0.5, 0.2388], ["N", 0.5, 0.8333, 0.2388], ["N", 0.5, 0.3333, 0.2388], ["N", 0.6667, 0.6667, 0.2388], ["N", 0.8333, 1.0, 0.2388], ["N", 0.6667, 0.1667, 0.2388], ["N", 0.8333, 0.5, 0.2388], ["N", 0.0, 0.8333, 0.2388], ["N", 1.0, 0.3333, 0.2388], ["H", 0.3333, 1.0, 0.2608], ["H", 0.1667, 0.1667, 0.2608], ["H", 0.3333, 0.5, 0.2608], ["H", 0.5, 0.8333, 0.2608], ["H", 0.6667, 0.6667, 0.2608], ["H", 0.6667, 0.1667, 0.2608], ["H", 0.8333, 0.5, 0.2608], ["H", 0.0, 0.8333, 0.2608], ["H", 1.0, 0.3333, 0.2608], ["Al", 0.1431, 0.5821, 0.9399], ["Al", 0.8952, 0.9065, 0.7765], ["O", 0.7748, 0.1048, 0.8141], ["O", 0.0094, 0.9755, 0.7367], ["O", 0.7248, 0.2239, 0.8827], ["O", 0.4274, 0.5598, 0.7413], ["O", 0.8952, 0.7518, 0.9027], ["O", 0.0025, 0.1457, 0.6935], ["O", 0.9378, 0.1914, 0.9125], ["O", 0.9562, 0.3695, 0.7761], ["Ti", 0.5574, 0.2028, 0.8699], ["Ti", 0.3612, 0.0303, 0.9383], ["O", 0.5676, 0.1803, 0.8312], ["O", 0.8681, 0.681, 0.9617], ["O", 0.2021, 0.4883, 0.6925], ["O", 0.3289, 0.1586, 0.646], ["O", 0.9798, 0.6015, 0.7989], ["O", 0.4852, 0.4947, 0.9596], ["O", 0.802, 0.4615, 0.7498], ["Ti", 0.6627, 0.6893, 0.8186], ["O", 0.5313, 0.8919, 0.739], ["Al", 0.0875, 0.5476, 0.784], ["O", 0.9663, 0.9735, 0.955], ["O", 0.7686, 0.9134, 0.9017], ["O", 0.0214, 0.9948, 0.8682], ["O", 0.6779, 0.0155, 0.6905], ["Ti", 0.6637, 0.6406, 0.6828], ["O", 0.6745, 0.5566, 0.7951], ["O", 0.4618, 0.8893, 0.8061], ["Ti", 0.5822, 0.7593, 0.7382], ["Ti", 0.8401, 0.0187, 0.9359], ["O", 0.8303, 0.6839, 0.6497], ["O", 0.6202, 0.3054, 0.6451], ["O", 0.104, 0.4536, 0.9135], ["O", 0.68, 0.3809, 0.9607], ["O", 0.2771, 0.4663, 0.8566], ["Al", 0.4154, 0.7136, 0.8075], ["O", 0.3488, 0.0473, 0.8701], ["O", 0.6702, 0.8753, 0.6456], ["Ti", 0.7333, 0.5482, 0.8862], ["O", 0.9908, 0.4283, 0.8603], ["O", 0.9814, 0.7387, 0.7015], ["O", 0.5379, 0.6901, 0.7855], ["O", 0.4695, 0.139, 0.6918], ["Ti", 0.2397, 0.4892, 0.7302], ["O", 0.2792, 0.6935, 0.8663], ["O", 0.1375, 0.3057, 0.96], ["Ti", 0.9072, 0.34, 0.8923], ["O", 0.3284, 0.2932, 0.6907], ["O", 0.9332, 0.3593, 0.7068], ["O", 0.3762, 0.6874, 0.6459], ["Ti", 0.5626, 0.0379, 0.7139], ["O", 0.3643, 0.4091, 0.8004], ["O", 0.2651, 0.2086, 0.846], ["O", 0.9974, 0.0886, 0.7819], ["O", 0.5074, 0.3563, 0.7534], ["Ti", 0.3292, 0.9896, 0.6718], ["Al", 0.1603, 0.5268, 0.8462], ["Al", 0.2482, 0.3379, 0.8295], ["O", 0.9788, 0.4795, 0.9629], ["O", 0.1892, 0.9064, 0.9637], ["Al", 0.8415, 0.5828, 0.7788], ["O", 0.1514, 0.8371, 0.6467], ["O", 0.0808, 0.3096, 0.82], ["O", 0.4799, 0.0292, 0.9626], ["Ti", 0.5156, 0.3453, 0.9414], ["O", 0.6925, 0.6479, 0.723], ["O", 0.3675, 0.8961, 0.9147], ["Ti", 0.0057, 0.1421, 0.7361], ["O", 0.7326, 0.6765, 0.8578], ["O", 0.6158, 0.3914, 0.868], ["O", 0.8295, 0.8435, 0.6885], ["O", 0.217, 0.2469, 0.9034], ["O", 0.4573, 0.9663, 0.6445], ["O", 0.5384, 0.9707, 0.8641], ["Ti", 0.4936, 0.8268, 0.6668], ["Al", 0.56, 0.6457, 0.9353], ["O", 0.7829, 0.0963, 0.9619], ["Ti", 0.4878, 0.4822, 0.7728], ["Al", 0.406, 0.6288, 0.8713], ["Ti", 0.0439, 0.8457, 0.9354], ["O", 0.8624, 0.164, 0.6471], ["O", 0.2916, 0.65, 0.96], ["Ti", 0.0332, 0.3696, 0.6752], ["O", 0.2274, 0.5987, 0.8107], ["O", 0.8409, 0.4718, 0.9056], ["Al", 0.1195, 0.3036, 0.9234], ["O", 0.5338, 0.5023, 0.6518], ["O", 0.6618, 0.8018, 0.9559], ["Ti", 0.5948, 0.0337, 0.8257], ["O", 0.6599, 0.217, 0.7318], ["O", 0.7559, 0.8668, 0.7511], ["O", 0.9043, 0.7542, 0.7654], ["O", 0.6332, 0.5336, 0.918], ["Ti", 0.8681, 0.5345, 0.944], ["O", 0.8103, 0.8474, 0.8113], ["O", 0.9843, 0.9897, 0.647], ["Ti", 0.9992, 0.8303, 0.6676], ["Ti", 0.8348, 0.0178, 0.669], ["Ti", 0.9393, 0.209, 0.795], ["Ti", 0.3607, 0.8877, 0.8768], ["Ti", 0.1843, 0.1755, 0.6719], ["O", 0.3899, 0.8834, 0.6937], ["Ti", 0.504, 0.3187, 0.6694], ["O", 0.4853, 0.2109, 0.9141], ["O", 0.5506, 0.7208, 0.6937], ["O", 0.8597, 0.1582, 0.7481], ["Ti", 0.2063, 0.1156, 0.8788], ["O", 0.151, 0.2988, 0.6479], ["O", 0.6317, 0.4392, 0.6962], ["Al", 0.6399, 0.3713, 0.7309], ["O", 0.5089, 0.6987, 0.839], ["O", 0.0099, 0.4709, 0.648], ["O", 0.1705, 0.9995, 0.6859], ["O", 0.1837, 0.5856, 0.7518], ["Al", 0.8521, 0.3199, 0.7417], ["O", 0.3728, 0.2023, 0.9617], ["O", 0.172, 0.9781, 0.9137], ["O", 0.1585, 0.3087, 0.7428], ["Ti", 0.8549, 0.854, 0.8779], ["O", 0.4729, 0.6475, 0.9048], ["O", 0.0613, 0.6825, 0.9301], ["Ti", 0.8878, 0.7931, 0.7256]]}, "structure_after_r2scan": {"lattice_angstrom": [[9.567, 5.524, 0.0], [-9.567, 5.524, 0.0], [0.0, 0.0, 46.192]], "sites_fractional": [["Ga", 0.0026, 0.4985, 0.6094], ["Ga", 0.1671, 0.834, 0.6068], ["Ga", 0.0004, 0.0012, 0.6065], ["Ga", 0.166, 0.3318, 0.6083], ["Ga", 0.3368, 0.6687, 0.607], ["Ga", 0.3351, 0.1686, 0.6056], ["Ga", 0.505, 0.5042, 0.6108], ["Ga", 0.6688, 0.84, 0.6062], ["Ga", 0.4988, 0.0005, 0.6057], ["Ga", 0.6658, 0.3329, 0.6071], ["Ga", 0.8318, 0.6681, 0.6098], ["Ga", 0.8381, 0.1702, 0.6068], ["N", 0.1681, 0.6668, 0.5945], ["N", 0.3323, 0.0009, 0.5925], ["N", 0.1671, 0.1668, 0.5931], ["N", 0.3363, 0.4997, 0.5953], ["N", 0.5013, 0.8353, 0.5922], ["N", 0.501, 0.3386, 0.5934], ["N", 0.6672, 0.6698, 0.5949], ["N", 0.8361, 0.0031, 0.5926], ["N", 0.6691, 0.1674, 0.5938], ["N", 0.8357, 0.5025, 0.5955], ["N", 0.9983, 0.832, 0.5938], ["N", 0.0033, 0.3355, 0.593], ["Ga", 0.1666, 0.6663, 0.5518], ["Ga", 0.3329, 1.0, 0.5507], ["Ga", 0.1665, 0.1669, 0.5512], ["Ga", 0.3342, 0.4995, 0.5523], ["Ga", 0.5002, 0.8335, 0.5507], ["Ga", 0.5002, 0.3349, 0.5514], ["Ga", 0.6665, 0.6665, 0.552], ["Ga", 0.8338, 0.0006, 0.5508], ["Ga", 0.6673, 0.1668, 0.5513], ["Ga", 0.8343, 0.501, 0.5523], ["Ga", 0.9992, 0.8328, 0.5516], ["Ga", 0.0008, 0.3339, 0.5513], ["N", 0.0, 0.5, 0.5373], ["N", 0.1667, 0.8333, 0.5373], ["N", 0.0, 0.0, 0.5373], ["N", 0.1667, 0.3333, 0.5373], ["N", 0.3333, 0.6667, 0.5373], ["N", 0.3333, 0.1667, 0.5373], ["N", 0.5, 0.5, 0.5373], ["N", 0.6667, 0.8333, 0.5373], ["N", 0.5, 0.0, 0.5373], ["N", 0.6667, 0.3333, 0.5373], ["N", 0.8333, 0.6667, 0.5373], ["N", 0.8333, 0.1667, 0.5373], ["Ga", 0.0, 0.5, 0.495], ["Ga", 0.1667, 0.8333, 0.495], ["Ga", 0.0, 0.0, 0.495], ["Ga", 0.1667, 0.3333, 0.495], ["Ga", 0.3333, 0.6667, 0.495], ["Ga", 0.3333, 0.1667, 0.495], ["Ga", 0.5, 0.5, 0.495], ["Ga", 0.6667, 0.8333, 0.495], ["Ga", 0.5, 0.0, 0.495], ["Ga", 0.6667, 0.3333, 0.495], ["Ga", 0.8333, 0.6667, 0.495], ["Ga", 0.8333, 0.1667, 0.495], ["N", 0.1667, 0.6667, 0.4811], ["N", 0.3333, 1.0, 0.4811], ["N", 0.1667, 0.1667, 0.4811], ["N", 0.3333, 0.5, 0.4811], ["N", 0.5, 0.8333, 0.4811], ["N", 0.5, 0.3333, 0.4811], ["N", 0.6667, 0.6667, 0.4811], ["N", 0.8333, 1.0, 0.4811], ["N", 0.6667, 0.1667, 0.4811], ["N", 0.8333, 0.5, 0.4811], ["N", 0.0, 0.8333, 0.4811], ["N", 1.0, 0.3333, 0.4811], ["Ga", 0.1667, 0.6667, 0.4387], ["Ga", 0.3333, 1.0, 0.4387], ["Ga", 0.1667, 0.1667, 0.4387], ["Ga", 0.3333, 0.5, 0.4387], ["Ga", 0.5, 0.8333, 0.4387], ["Ga", 0.5, 0.3333, 0.4387], ["Ga", 0.6667, 0.6667, 0.4387], ["Ga", 0.8333, 1.0, 0.4387], ["Ga", 0.6667, 0.1667, 0.4387], ["Ga", 0.8333, 0.5, 0.4387], ["Ga", 0.0, 0.8333, 0.4387], ["Ga", 1.0, 0.3333, 0.4387], ["N", 0.0, 0.5, 0.4249], ["N", 0.1667, 0.8333, 0.4249], ["N", 0.0, 0.0, 0.4249], ["N", 0.1667, 0.3333, 0.4249], ["N", 0.3333, 0.6667, 0.4249], ["N", 0.3333, 0.1667, 0.4249], ["N", 0.5, 0.5, 0.4249], ["N", 0.6667, 0.8333, 0.4249], ["N", 0.5, 0.0, 0.4249], ["N", 0.6667, 0.3333, 0.4249], ["N", 0.8333, 0.6667, 0.4249], ["N", 0.8333, 0.1667, 0.4249], ["Ga", 0.0, 0.5, 0.3825], ["Ga", 0.1667, 0.8333, 0.3825], ["Ga", 0.0, 0.0, 0.3825], ["Ga", 0.1667, 0.3333, 0.3825], ["Ga", 0.3333, 0.6667, 0.3825], ["Ga", 0.3333, 0.1667, 0.3825], ["Ga", 0.5, 0.5, 0.3825], ["Ga", 0.6667, 0.8333, 0.3825], ["Ga", 0.5, 0.0, 0.3825], ["Ga", 0.6667, 0.3333, 0.3825], ["Ga", 0.8333, 0.6667, 0.3825], ["Ga", 0.8333, 0.1667, 0.3825], ["N", 0.1667, 0.6667, 0.3687], ["N", 0.3333, 1.0, 0.3687], ["N", 0.1667, 0.1667, 0.3687], ["N", 0.3333, 0.5, 0.3687], ["N", 0.5, 0.8333, 0.3687], ["N", 0.5, 0.3333, 0.3687], ["N", 0.6667, 0.6667, 0.3687], ["N", 0.8333, 1.0, 0.3687], ["N", 0.6667, 0.1667, 0.3687], ["N", 0.8333, 0.5, 0.3687], ["N", 0.0, 0.8333, 0.3687], ["N", 1.0, 0.3333, 0.3687], ["H", 0.3333, 1.0, 0.3466], ["H", 0.1667, 0.1667, 0.3466], ["H", 0.3333, 0.5, 0.3466], ["H", 0.5, 0.8333, 0.3466], ["H", 0.6667, 0.6667, 0.3466], ["H", 0.6667, 0.1667, 0.3466], ["H", 0.8333, 0.5, 0.3466], ["H", 0.0, 0.8333, 0.3466], ["H", 1.0, 0.3333, 0.3466], ["Ga", 0.9988, 0.4957, 0.0033], ["Ga", 0.1704, 0.8396, 0.0017], ["Ga", 0.9977, 0.998, 0.9973], ["Ga", 0.1647, 0.3299, 0.9978], ["Ga", 0.3276, 0.6638, 0.9981], ["Ga", 0.3344, 0.167, 0.0014], ["Ga", 0.4953, 0.4989, 0.0001], ["Ga", 0.6649, 0.8287, 0.996], ["Ga", 0.5005, 0.0008, 0.0008], ["Ga", 0.6669, 0.3351, 0.0016], ["Ga", 0.8352, 0.669, 0.0016], ["Ga", 0.8299, 0.1598, 0.9995], ["N", 0.1641, 0.6683, 0.0141], ["N", 0.3365, 0.003, 0.0156], ["N", 0.1641, 0.1622, 0.0128], ["N", 0.329, 0.498, 0.0134], ["N", 0.4996, 0.8307, 0.0118], ["N", 0.5007, 0.3356, 0.0145], ["N", 0.6652, 0.665, 0.013], ["N", 0.8309, 0.9929, 0.013], ["N", 0.6682, 0.1686, 0.0137], ["N", 0.8332, 0.5007, 0.0149], ["N", 0.0007, 0.8364, 0.014], ["N", 0.9969, 0.3268, 0.0138], ["Ga", 0.1673, 0.6676, 0.0564], ["Ga", 0.3341, 0.0008, 0.057], ["Ga", 0.1655, 0.1657, 0.0554], ["Ga", 0.3322, 0.4995, 0.0556], ["Ga", 0.5004, 0.8324, 0.055], ["Ga", 0.5001, 0.334, 0.0565], ["Ga", 0.6661, 0.667, 0.0557], ["Ga", 0.833, 0.9981, 0.0553], ["Ga", 0.6673, 0.1669, 0.0562], ["Ga", 0.8331, 0.5003, 0.0569], ["Ga", 0.0004, 0.8349, 0.0562], ["Ga", 0.9997, 0.3313, 0.0561], ["N", 0.0, 0.5, 0.0701], ["N", 0.1667, 0.8333, 0.0701], ["N", 0.0, 0.0, 0.0701], ["N", 0.1667, 0.3333, 0.0701], ["N", 0.3333, 0.6667, 0.0701], ["N", 0.3333, 0.1667, 0.0701], ["N", 0.5, 0.5, 0.0701], ["N", 0.6667, 0.8333, 0.0701], ["N", 0.5, 0.0, 0.0701], ["N", 0.6667, 0.3333, 0.0701], ["N", 0.8333, 0.6667, 0.0701], ["N", 0.8333, 0.1667, 0.0701], ["Ga", 0.0, 0.5, 0.1125], ["Ga", 0.1667, 0.8333, 0.1125], ["Ga", 0.0, 0.0, 0.1125], ["Ga", 0.1667, 0.3333, 0.1125], ["Ga", 0.3333, 0.6667, 0.1125], ["Ga", 0.3333, 0.1667, 0.1125], ["Ga", 0.5, 0.5, 0.1125], ["Ga", 0.6667, 0.8333, 0.1125], ["Ga", 0.5, 0.0, 0.1125], ["Ga", 0.6667, 0.3333, 0.1125], ["Ga", 0.8333, 0.6667, 0.1125], ["Ga", 0.8333, 0.1667, 0.1125], ["N", 0.1667, 0.6667, 0.1263], ["N", 0.3333, 1.0, 0.1263], ["N", 0.1667, 0.1667, 0.1263], ["N", 0.3333, 0.5, 0.1263], ["N", 0.5, 0.8333, 0.1263], ["N", 0.5, 0.3333, 0.1263], ["N", 0.6667, 0.6667, 0.1263], ["N", 0.8333, 1.0, 0.1263], ["N", 0.6667, 0.1667, 0.1263], ["N", 0.8333, 0.5, 0.1263], ["N", 0.0, 0.8333, 0.1263], ["N", 1.0, 0.3333, 0.1263], ["Ga", 0.1667, 0.6667, 0.1687], ["Ga", 0.3333, 1.0, 0.1687], ["Ga", 0.1667, 0.1667, 0.1687], ["Ga", 0.3333, 0.5, 0.1687], ["Ga", 0.5, 0.8333, 0.1687], ["Ga", 0.5, 0.3333, 0.1687], ["Ga", 0.6667, 0.6667, 0.1687], ["Ga", 0.8333, 1.0, 0.1687], ["Ga", 0.6667, 0.1667, 0.1687], ["Ga", 0.8333, 0.5, 0.1687], ["Ga", 0.0, 0.8333, 0.1687], ["Ga", 1.0, 0.3333, 0.1687], ["N", 0.0, 0.5, 0.1825], ["N", 0.1667, 0.8333, 0.1825], ["N", 0.0, 0.0, 0.1825], ["N", 0.1667, 0.3333, 0.1825], ["N", 0.3333, 0.6667, 0.1825], ["N", 0.3333, 0.1667, 0.1825], ["N", 0.5, 0.5, 0.1825], ["N", 0.6667, 0.8333, 0.1825], ["N", 0.5, 0.0, 0.1825], ["N", 0.6667, 0.3333, 0.1825], ["N", 0.8333, 0.6667, 0.1825], ["N", 0.8333, 0.1667, 0.1825], ["Ga", 0.0, 0.5, 0.2249], ["Ga", 0.1667, 0.8333, 0.2249], ["Ga", 0.0, 0.0, 0.2249], ["Ga", 0.1667, 0.3333, 0.2249], ["Ga", 0.3333, 0.6667, 0.2249], ["Ga", 0.3333, 0.1667, 0.2249], ["Ga", 0.5, 0.5, 0.2249], ["Ga", 0.6667, 0.8333, 0.2249], ["Ga", 0.5, 0.0, 0.2249], ["Ga", 0.6667, 0.3333, 0.2249], ["Ga", 0.8333, 0.6667, 0.2249], ["Ga", 0.8333, 0.1667, 0.2249], ["N", 0.1667, 0.6667, 0.2388], ["N", 0.3333, 1.0, 0.2388], ["N", 0.1667, 0.1667, 0.2388], ["N", 0.3333, 0.5, 0.2388], ["N", 0.5, 0.8333, 0.2388], ["N", 0.5, 0.3333, 0.2388], ["N", 0.6667, 0.6667, 0.2388], ["N", 0.8333, 1.0, 0.2388], ["N", 0.6667, 0.1667, 0.2388], ["N", 0.8333, 0.5, 0.2388], ["N", 0.0, 0.8333, 0.2388], ["N", 1.0, 0.3333, 0.2388], ["H", 0.3333, 1.0, 0.2608], ["H", 0.1667, 0.1667, 0.2608], ["H", 0.3333, 0.5, 0.2608], ["H", 0.5, 0.8333, 0.2608], ["H", 0.6667, 0.6667, 0.2608], ["H", 0.6667, 0.1667, 0.2608], ["H", 0.8333, 0.5, 0.2608], ["H", 0.0, 0.8333, 0.2608], ["H", 1.0, 0.3333, 0.2608], ["Al", 0.1424, 0.5751, 0.9397], ["Al", 0.8896, 0.9118, 0.7796], ["O", 0.7864, 0.1164, 0.8141], ["O", 0.0225, 0.993, 0.7339], ["O", 0.7263, 0.2194, 0.883], ["O", 0.433, 0.5706, 0.7417], ["O", 0.8985, 0.7475, 0.9028], ["O", 0.0085, 0.1602, 0.693], ["O", 0.9386, 0.1836, 0.9124], ["O", 0.9647, 0.3831, 0.7767], ["Ti", 0.5583, 0.196, 0.8705], ["Ti", 0.3613, 0.0236, 0.9381], ["O", 0.569, 0.1762, 0.8315], ["O", 0.8697, 0.6773, 0.9615], ["O", 0.213, 0.4955, 0.6921], ["O", 0.3353, 0.1682, 0.6459], ["O", 0.9915, 0.6172, 0.7984], ["O", 0.49, 0.4931, 0.9596], ["O", 0.813, 0.4757, 0.7494], ["Ti", 0.6642, 0.6889, 0.8195], ["O", 0.5414, 0.9011, 0.7382], ["Al", 0.0976, 0.5617, 0.7837], ["O", 0.9666, 0.9699, 0.9552], ["O", 0.7711, 0.9081, 0.9013], ["O", 0.0236, 0.988, 0.868], ["O", 0.6871, 0.0276, 0.6905], ["Ti", 0.6711, 0.649, 0.6824], ["O", 0.685, 0.5662, 0.7946], ["O", 0.4729, 0.8933, 0.8063], ["Ti", 0.5908, 0.7662, 0.7373], ["Ti", 0.8367, 0.0083, 0.9366], ["O", 0.8336, 0.6935, 0.6502], ["O", 0.6277, 0.3138, 0.6454], ["O", 0.1037, 0.445, 0.9139], ["O", 0.6802, 0.376, 0.9607], ["O", 0.2854, 0.4619, 0.8564], ["Al", 0.4224, 0.7168, 0.8081], ["O", 0.3487, 0.0396, 0.8698], ["O", 0.6753, 0.8804, 0.6458], ["Ti", 0.7362, 0.5415, 0.886], ["O", 0.9942, 0.4219, 0.8606], ["O", 0.9855, 0.7493, 0.7023], ["O", 0.5458, 0.6942, 0.7863], ["O", 0.4758, 0.1481, 0.6916], ["Ti", 0.2451, 0.4991, 0.7301], ["O", 0.2811, 0.6874, 0.866], ["O", 0.1415, 0.3003, 0.96], ["Ti", 0.9109, 0.3317, 0.8923], ["O", 0.3354, 0.3014, 0.6908], ["O", 0.9462, 0.3688, 0.7077], ["O", 0.3803, 0.6949, 0.6459], ["Ti", 0.5702, 0.0475, 0.7139], ["O", 0.3762, 0.4121, 0.8008], ["O", 0.2625, 0.1994, 0.8451], ["O", 0.0014, 0.0934, 0.7823], ["O", 0.5177, 0.3678, 0.7526], ["Ti", 0.3366, 0.9972, 0.6719], ["Al", 0.1604, 0.5084, 0.8439], ["Al", 0.2564, 0.3356, 0.829], ["O", 0.978, 0.4743, 0.9628], ["O", 0.1903, 0.9009, 0.9634], ["Al", 0.853, 0.5981, 0.7784], ["O", 0.1555, 0.8434, 0.6468], ["O", 0.0949, 0.3262, 0.8198], ["O", 0.481, 0.0232, 0.9623], ["Ti", 0.5161, 0.3404, 0.9413], ["O", 0.6991, 0.6611, 0.7234], ["O", 0.369, 0.8905, 0.9143], ["Ti", 0.0126, 0.1534, 0.7357], ["O", 0.7348, 0.6695, 0.8581], ["O", 0.6149, 0.3848, 0.8686], ["O", 0.8362, 0.8561, 0.6889], ["O", 0.2178, 0.2394, 0.9031], ["O", 0.4648, 0.9746, 0.6447], ["O", 0.5436, 0.9696, 0.8645], ["Ti", 0.4994, 0.8346, 0.6664], ["Al", 0.5659, 0.6423, 0.935], ["O", 0.7862, 0.0954, 0.9617], ["Ti", 0.4963, 0.4907, 0.7725], ["Al", 0.4067, 0.6248, 0.8717], ["Ti", 0.0442, 0.8389, 0.935], ["O", 0.8673, 0.1693, 0.6464], ["O", 0.29, 0.6437, 0.9601], ["Ti", 0.0421, 0.3758, 0.6755], ["O", 0.2356, 0.6035, 0.8102], ["O", 0.8436, 0.4665, 0.9055], ["Al", 0.1193, 0.2946, 0.9235], ["O", 0.5402, 0.5104, 0.6518], ["O", 0.6658, 0.8007, 0.9556], ["Ti", 0.6037, 0.0353, 0.8264], ["O", 0.6716, 0.2301, 0.7311], ["O", 0.7645, 0.8795, 0.7518], ["O", 0.9139, 0.7722, 0.7664], ["O", 0.6391, 0.5303, 0.9183], ["Ti", 0.8675, 0.5291, 0.9437], ["O", 0.8098, 0.8532, 0.8142], ["O", 0.9904, 0.9972, 0.647], ["Ti", 0.0065, 0.8398, 0.6682], ["Ti", 0.8408, 0.0262, 0.6689], ["Ti", 0.9475, 0.2195, 0.7943], ["Ti", 0.3629, 0.8809, 0.8764], ["Ti", 0.1913, 0.184, 0.6718], ["O", 0.3977, 0.8925, 0.6938], ["Ti", 0.5108, 0.3272, 0.6695], ["O", 0.4848, 0.2047, 0.9141], ["O", 0.558, 0.73, 0.6935], ["O", 0.868, 0.1701, 0.7498], ["Ti", 0.2081, 0.1088, 0.8783], ["O", 0.1572, 0.3055, 0.6478], ["O", 0.6399, 0.451, 0.6961], ["Al", 0.6515, 0.3838, 0.7305], ["O", 0.512, 0.698, 0.8396], ["O", 0.0163, 0.4746, 0.6481], ["O", 0.1772, 0.008, 0.6856], ["O", 0.1893, 0.5978, 0.7509], ["Al", 0.8619, 0.3323, 0.7421], ["O", 0.3751, 0.1979, 0.9618], ["O", 0.174, 0.9728, 0.9137], ["O", 0.1647, 0.3194, 0.7438], ["Ti", 0.8565, 0.8487, 0.8777], ["O", 0.4775, 0.6431, 0.9048], ["O", 0.0623, 0.6768, 0.93], ["Ti", 0.8964, 0.8106, 0.7262]]}, "definitions": "The barrier for holes is the channel's valence edge less the insulator's, and that for electrons is the insulator's conduction edge less the channel's. By our own rule, the glass's valence edge passes over one filled level for every 20 anions, which in oxides usually puts it 0.2 to 0.7 eV under the highest, and with nitrogen can put it further. Its conduction edge passes over up to as many empty levels that are spread over fewer than ten atoms.", "run_times": ["r²SCAN and HSE06 on the channel's crystal (4 atoms): 11 s on 16 vCPUs (Intel Xeon).", "melt, quench and vibrations of the glass with PET-MAD, 6 runs (114 atoms): 1,011 to 3,259 s each on 4 vCPUs (AMD EPYC, Intel Xeon).", "r²SCAN relaxation of the glass in the DFT code, 6 runs (114 atoms): 155 to 1,145 s each on 16 vCPUs (AMD EPYC, Intel Xeon).", "levels of the glass in the DFT code, once with HSE06 and twice with dielectric-dependent PBE0, 6 runs (114 atoms): 428 to 789 s each on 16 vCPUs (AMD EPYC, Intel Xeon).", "melt and quench of the insulator on the channel with PET-MAD, 10 runs (291 atoms): 1,076 to 4,175 s each on 16 vCPUs (AMD EPYC, Intel Xeon).", "r²SCAN relaxation of the stack in the DFT code, 10 runs (381 atoms): 341 to 623 s each on 16 vCPUs (AMD EPYC, Intel Xeon)."]}